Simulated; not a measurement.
{"formula": "CoTe6O13", "space_group": "P-1", "property": "effective masses", "method": {"name": "r²SCAN+U without spin–orbit coupling or phonons, as the bare bands' conductivity masses, averaged over each edge's carriers at 300 K", "program": "The DFT code and BoltzTraP2 26.3.1"}, "notes": ["A carrier's mass is the harmonic mean over directions.", "The distance to the next band is the least at one k-point, among the states within 0.1 eV of the edge.", "Spin–orbit coupling on its heavy atoms can change the masses markedly.", "The moments are held in their order, which a real crystal may have lost at 300 K. Another order, even of nearly the same energy, can halve or double a heavy mass.", "Values are capped at 50 mₑ. A heavier mass is only rough, and the interpolation's noise can make it far too light.", "These masses can depend strongly on the U, and with the same U two codes differed by a quarter in one of our tests. Real carriers in such a crystal may hop as small polarons, which are left out.", "Coordinates of k are in the reciprocal axes of the conventional cell.", "The remaining notes are on the crystal's structure and ground state.", "The crystal's structure is within 0.1 Å of space group R-3.", "In our tests on oxides, the gap in r²SCAN with a U missed measured ones by 0.5 eV on average, and was about as often too wide as too narrow.", "r²SCAN+U can choose the wrong magnetic order, or give one to a crystal that really has none.", "With a U, an order of the d orbitals can distort a crystal far more than it really does."], "caution": "Some of these results are doubtful; see the notes after them.", "values": {"electron_mass_mₑ": 4.7, "electron_masses_by_direction_mₑ": {"at 24° from the normal to the bc plane": 3.5, "at 15° from [01−1]": 5.0, "at 15° from [111]": 6.8}, "electron_density_of_states_mass_mₑ": 7.8, "effective_density_of_conduction_states_at_300_K_per_cm3": 5.5e+20, "conduction_bottom_at": "zone-boundary point k = (0.5, 0.5, 0.5)", "distance_to_the_next_conduction_band_of_its_spin_eV": 0.02, "hole_mass_mₑ": 23, "hole_masses_by_direction_mₑ": {"at 10° from [10−1]": 11, "at 12° from [110]": 38, "at 19° from [1−11]": "over 50"}, "hole_density_of_states_mass_mₑ": 10, "effective_density_of_valence_states_at_300_K_per_cm3": 8.1e+20, "valence_top_at": "zone-boundary point k = (0, 0.5, 0)", "distance_to_the_next_valence_band_of_its_spin_eV": 0.17}, "structure": {"cell": {"a": 8.655, "b": 8.704, "c": 8.712, "alpha": 71.67, "beta": 71.95, "gamma": 71.95}, "sites": [["Co", "2i", 0.2429, 0.2452, 0.2425], ["Te", "2i", 0.03, 0.9204, 0.3236], ["Te", "2i", 0.0779, 0.6768, 0.9721], ["Te", "2i", 0.1683, 0.4857, 0.5584], ["Te", "2i", 0.3252, 0.0276, 0.9213], ["Te", "2i", 0.4383, 0.836, 0.5118], ["Te", "2i", 0.4873, 0.5578, 0.1672], ["O", "2i", 0.0468, 0.3805, 0.1331], ["O", "2i", 0.1031, 0.422, 0.3972], ["O", "2i", 0.1117, 0.8754, 0.8018], ["O", "2i", 0.1257, 0.1981, 0.8873], ["O", "2i", 0.1372, 0.0432, 0.3803], ["O", "2i", 0.1975, 0.6992, 0.4466], ["O", "2i", 0.1985, 0.8859, 0.1252], ["O", "2i", 0.2988, 0.5544, 0.804], ["O", "2i", 0.3821, 0.1329, 0.0449], ["O", "2i", 0.3973, 0.1033, 0.4216], ["O", "2i", 0.4134, 0.4118, 0.4122], ["O", "2i", 0.4209, 0.3969, 0.1033], ["O", "2i", 0.448, 0.195, 0.6997]], "relaxed_in": "r²SCAN+U (U = 2.3 eV on Co)", "starting_structure": "a measured one from the Crystallography Open Database"}, "ground_state": {"method": "r²SCAN+U", "program": "dft", "energy_above_hull_meV_per_atom": 6, "magnetic_order": "antiferromagnetic"}, "notes_on_the_results": {"notes": ["Holes, whose edge lies at the zone-boundary point k = (0, 0.5, 0): 11.1 mₑ at 10° from [10−1], 38.2 at 12° from [110] and 64 at 19° from [1−11], with a harmonic mean of 22.7. Their density-of-states mass, with all bands and valleys, is 10.1 mₑ. At the edge's own wavevector, the next band of its spin lies 0.22 eV lower. Among the states within 0.1 eV of the edge, that vertical distance falls to about 0.17 eV.", "The remaining notes are on the crystal's structure and ground state.", "The crystal's relaxation began in space group R-3 with 40 atoms in the primitive cell, and didn't keep that symmetry."], "on_the_method": {"known_error": "We have no test on magnets or on bands as narrow as its electrons' and holes', whose masses depend strongly on the functional and the U, and whose real carriers often hop as small polarons."}}, "run_times": {"this_property": ["r²SCAN+U single point with band energies, 8 runs (40 atoms, 80 k-points, spin-polarised): from 2.1 min (bands at 1 k-point) to 8.7 min (bands at 299 k-points) on 16 vCPUs (AMD EPYC), summing to 48 min.", "BoltzTraP2, band interpolation and Boltzmann transport (40 atoms, 18 bands, 575 irreducible k-points): 10 s on 4 vCPUs (AMD EPYC).", "Together these used 13 vCPU-hours."]}}